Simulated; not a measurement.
{"formula": "Rb3AuBr6", "space_group": "Immm", "property": "relaxed structure and formation energy", "method": {"name": "r²SCAN+rVV10", "program": "dft"}, "notes": ["The values with spin–orbit coupling rest on a further run, with no atom moved. All the others leave it out.", "The hull is built from a list of measured and predicted phases of these elements, in the same method. Most of those were relaxed by a learned potential and then loosely by DFT, which in a few left the potential's cell as it was.", "In our tests the cohesive energies of 22 transition metals missed by 0.4 eV per atom on average, and a compound carries its elements' errors in proportion.", "A label such as Rb1 counts that element's sites, in the structure's order.", "The formation energy is relative to bcc Rb, fcc Au and solid Br₂."], "caution": "Some of these results are doubtful; see the notes after them.", "values": {"formation_energy_eV_per_atom": -1.284, "energy_above_hull_meV_per_atom": 23, "cohesive_energy_eV_per_atom": 2.8, "band_gap_eV": 0.99, "gap_is_direct": false, "least_direct_gap_eV": 1.06, "density_g_per_cm3": 4.46, "volume_Å3_per_atom": 34.73, "magnetic_order": "none", "formation_energy_with_spin_orbit_eV_per_atom": -1.283, "band_gap_with_spin_orbit_eV": 0.95, "least_direct_gap_with_spin_orbit_eV": 1.03, "dimensions_of_bonding": 3, "is_polar": false, "nearest_neighbours_Å": {"Au–Br": 2.45, "Rb–Br": 3.33}, "neighbours": {"Rb1": "10 Br (8 at 3.55 and 2 at 3.74 Å)", "Rb2": "8 Br (2 at 3.33, 4 at 3.61 and 2 at 3.66 Å)", "Au": "4 Br at 2.45 Å [AuBr₄ square]", "Br1": "5 Rb (2 at 3.33, 2 at 3.66 and 1 at 3.74 Å)", "Br2": "1 Au at 2.45 Å and 4 Rb (2 at 3.55 and 2 at 3.61 Å)"}, "lowest_mixture_of_other_formulas": [{"formula": "RbAuBr4", "space_group": "P2_1/c", "share_of_atoms": 0.6, "formation_energy_eV_per_atom": -0.855, "structure_is_from": "the Materials Project"}, {"formula": "RbBr", "space_group": "Pm-3m", "share_of_atoms": 0.4, "formation_energy_eV_per_atom": -1.985, "structure_is_from": "the Materials Project"}], "energy_above_that_mixture_meV_per_atom": 23}, "structure": {"cell": {"a": 4.85, "b": 7.315, "c": 19.576}, "sites": [["Rb", "2a", 0, 0, 0], ["Rb", "4j", 0.5, 0, 0.3071], ["Au", "2c", 0.5, 0.5, 0], ["Br", "4i", 0, 0, 0.1908], ["Br", "8l", 0, 0.2365, 0.411]], "relaxed_in": "r²SCAN+rVV10", "before_relaxation": {"source": "a calculated one from the Alexandria database", "space_group": "P2_1/c", "cell": {"a": 5.424, "b": 8.117, "c": 19.274, "beta": 104.82}, "sites": [["Rb", "2a", 0, 0, 0], ["Rb", "4e", 0.2, 0.1328, 0.7113], ["Au", "2d", 0.5, 0, 0.5], ["Br", "4e", 0.1783, 0.1645, 0.4093], ["Br", "4e", 0.208, 0.5524, 0.6856], ["Br", "4e", 0.419, 0.7435, 0.9194]]}}, "notes_on_the_results": {"notes": ["DFT reaches this structure both by itself and after a learned potential has taken the relaxation's first steps. No distortion of lower symmetry was looked for, except any that an order of spins or orbitals brings, so the crystal may be unstable against one.", "The crystal's relaxation began in space group P2_1/c with 20 atoms in the primitive cell, and ended within 0.03 Å of the higher symmetry of space group Immm.", "The RbBr in the mixture lies 3 meV per atom below its usual form, which is in space group Fm-3m (COD 9009737).", "Learned potentials relaxed some other structures of this formula and put them higher, and DFT didn't calculate them, so one may still be lower.", "No moments survive from a start with parallel spins.", "The band gap is indirect, from the zone-boundary point k = (0, 0, 1) to a point near k = (0, 0.53, 0). The least direct gap lies at the zone-boundary point k = (0, 0.5, 0.5). Here k is in the reciprocal axes of the conventional cell.", "In our tests on compounds of Rh, Ir, Pd, Pt or Au with oxygen or a halogen, so narrow a gap in r²SCAN+rVV10 was typically 45 to 65% narrower than HSE06's, which may itself be too wide."], "on_the_method": {"known_error": "On compounds with a large volume per atom in our tests, it missed measured formation enthalpies by 0.06 eV per atom and volumes by 1.7% on average. Its competing phases and elements may have used any of our builds. Put on one zero, their energies agreed within 0.13 meV per atom in nine of ten, but about one magnetic run in fifty ended in another state."}}, "run_times": {"relaxation_and_ground_state": ["The learned potential PET-MAD, first guess at the structure, which DFT may not use (20 atoms): 9 s on 4 vCPUs (Intel Xeon).", "r²SCAN+rVV10 single point, 3 runs (20 atoms): from 20 s (12 k-points, spin-polarised) to 28 s (96 k-points) on 16 vCPUs (Intel Xeon), summing to 70 s.", "r²SCAN+rVV10 single point, 3 runs (10 atoms): from 8 s (15 k-points) to 20 s (135 k-points) on 4 vCPUs (Intel Xeon), summing to 48 s.", "r²SCAN+rVV10 relaxation, 5 runs (20 atoms): from 14 s (12 k-points, 12 steps) to 24 s (8 k-points, 10 steps) on 16 vCPUs, summing to 93 s.", "r²SCAN+rVV10 relaxation (10 atoms, 36 k-points, 2 steps): 20 s on 4 vCPUs (Intel Xeon).", "r²SCAN+rVV10 single point with band energies (10 atoms, 36 k-points, bands at 61 k-points): 9 s on 16 vCPUs (Intel Xeon).", "r²SCAN+rVV10 single point with band energies, 3 runs (10 atoms, 36 k-points): from 12 s (bands at 13 k-points) to 20 s (bands at 21 k-points) on 4 vCPUs (Intel Xeon), summing to 45 s.", "r²SCAN+rVV10+SOC single point with band energies (10 atoms, 15 k-points, bands at 12 k-points): 12 s on 16 vCPUs (Intel Xeon).", "Together these used 57 vCPU-minutes."]}}